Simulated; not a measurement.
{"formula": "Ca2AgZn4Al3", "space_group": "P-4m2", "property": "electric field gradients and quadrupole couplings", "method": {"name": "r²SCAN", "program": "dft", "known_error": "In our tests on 74 crystals, 83 quadrupole couplings of various elements lay typically 10% from the measured ones, and within 25% four times in five, though small ones can be far off."}, "notes": ["The gradients are for atoms at rest. Vzz is the tensor's principal value of largest size. A coupling is the size of eQVzz/h, for the isotope's tabulated quadrupole moment Q (Stone, IAEA, INDC(NDS)-0833, 2021). A site's number counts its element's sites in the structure's order.", "At Ca, Ag, Zn1, Zn2 and Zn3, a coarser mesh of k-points may change the gradient by up to a quarter, or by 0.04 × 10²¹ V/m² where it is small."], "caution": "Some of these results are doubtful; see the notes after them.", "structure": {"cell": {"a": 4.207, "c": 11.038}, "sites": [["Ca", "2g", 0, 0.5, 0.2512], ["Ag", "1a", 0, 0, 0], ["Zn", "1c", 0.5, 0.5, 0.5], ["Zn", "1d", 0, 0, 0.5], ["Zn", "2g", 0, 0.5, 0.859], ["Al", "1b", 0.5, 0.5, 0], ["Al", "2g", 0, 0.5, 0.6327]], "relaxed_in": "r²SCAN", "starting_structure": "a calculated one from the Alexandria database"}, "values": {"sites": {"Ca": {"Vzz_1e21_V_per_m2": 1.07, "asymmetry": 0.25, "isotope": "43Ca", "quadrupole_coupling_size_MHz": 1.06, "highest_NQR_line_MHz": 0.225}, "Ag": {"Vzz_1e21_V_per_m2": 0.75, "asymmetry": 0.0}, "Zn1": {"Vzz_1e21_V_per_m2": -2.11, "asymmetry": 0.0, "isotope": "67Zn", "quadrupole_coupling_size_MHz": 6.24, "highest_NQR_line_MHz": 1.87}, "Zn2": {"Vzz_1e21_V_per_m2": -1.66, "asymmetry": 0.0, "isotope": "67Zn", "quadrupole_coupling_size_MHz": 4.89, "highest_NQR_line_MHz": 1.47}, "Zn3": {"Vzz_1e21_V_per_m2": -1.86, "asymmetry": 0.76, "isotope": "67Zn", "quadrupole_coupling_size_MHz": 5.49, "highest_NQR_line_MHz": 1.51}, "Al1": {"Vzz_1e21_V_per_m2": -0.94, "asymmetry": 0.0, "Vzz_axis": "along c", "isotope": "27Al", "quadrupole_coupling_size_MHz": 3.34, "highest_NQR_line_MHz": 1.0}, "Al2": {"Vzz_1e21_V_per_m2": -0.44, "asymmetry": 0.23, "Vzz_axis": "along c (towards a neighbouring Zn)", "isotope": "27Al", "quadrupole_coupling_size_MHz": 1.57, "highest_NQR_line_MHz": 0.465}}}, "ground_state": {"method": "r²SCAN", "program": "dft", "energy_above_hull_meV_per_atom": 69, "magnetic_order": "none"}, "notes_on_the_results": {"notes": ["At Al2, a coarser mesh of k-points changes the gradient by 6%.", "By Löwdin's projections, Al1's p orbital along the axis of Vzz holds 1.05 electrons, and the two across it 0.98 each on average; Al2's p orbital along the axis of Vzz holds 1.05 electrons, and the two across it 1.03 each on average. These counts move charge from anions to cations, so they compare only between sites with like neighbours, and to about 0.03 electron. In our tests an imbalance of under 0.2 electron followed the gradient poorly."]}, "run_times": {"this_property": ["r²SCAN single point with electric field gradients (10 atoms, 1,960 k-points): 42 s on 16 vCPUs (Intel Xeon).", "r²SCAN single point with electric field gradients (10 atoms, 968 k-points): 64 s on 4 vCPUs (Intel Xeon).", "r²SCAN single point (10 atoms, 432 k-points): 34 s on 4 vCPUs (Intel Xeon).", "Together these used 18 vCPU-minutes."]}}